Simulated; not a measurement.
{"formula": "ZnInGaO4", "space_group": "R3m", "property": "point defect", "of": {"defect": "Bi on Ga's site"}, "method": {"name": "r²SCAN supercell at one k-point, searched from several starting structures in PBEsol, relaxed in VASP, given its energies by single points in our DFT code, corrected for its size, and set against HSE06's band edges, with VASP's changes of energy in a larger supercell of 175 atoms", "program": "VASP 6.6.1 for the supercells' structures, with our DFT code for their energies, our DFT code for the band edges and the permittivity, and pydefect 0.10.1 for the correction", "known_error": "This sort of defect wasn't checked systematically, but donors' levels deeper than 0.1 eV were 0.4 eV from measured ones on average, and anion vacancies' 0.6 eV; formation energies were 0.5 eV off for Schottky and Frenkel pairs, nearly all in halides, and a like calculation of neutral oxygen vacancies was 0.8 eV off; those tests had no larger supercell. All those tests but the oxygen vacancies' had VASP's energies for the supercells, and not our DFT code's. The cells weren't relaxed again in our DFT code, which would usually change the energies only slightly. A capture's relaxation and emission peak are more sensitive to that."}, "notes": ["Charges from +2 to 0 were calculated, in a supercell of 63 atoms whose images lie 9.9 Å apart. There, at one mean-value k-point, away from Γ, VASP relaxed twelve defect structures with PBEsol, and then, with r²SCAN, the best at each charge that the defect held. A relaxation stops, often at its first step in the second functional, once it is predicted to gain under 4 meV more in the first or 8 meV in the second, and that gain is counted. One that runs out of steps may have up to 50 meV left. The size correction (after Kumagai and Oba) uses a static permittivity of 9.4 to 13.0 by axis.", "The remaining notes are on the crystal's structure and ground state.", "The gap of an oxide of Zn, Cd, In or tetravalent Sn in r²SCAN is often half the real one."], "caution": "Some of these results are doubtful; see the notes after them.", "values": {"host_band_gap_eV": 3.01, "stable_charges": [2, 1, 0], "further_charges_may_be_stable": true, "transition_levels": [{"charges": "+2/+1", "above_valence_band_eV": 1.14, "below_conduction_band_eV": 1.87}, {"charges": "+1/0", "above_valence_band_eV": 1.58, "below_conduction_band_eV": 1.43}], "formation_energy_with_fermi_level_at_valence_band_top_eV": {"+2": -1.12, "+1": 0.02, "0": 1.6}, "formation_energy_with_fermi_level_in_mid_gap_eV": 1.52, "growth_for_these_energies": {"favours_the_defect": "most", "chemical_potentials_from_elements_at_0_K_eV": {"Bi": 0.0, "Ga": -2.2}, "in_equilibrium_with": ["the phases into which the crystal would decompose, in its place", "solid ZnO from the Materials Project", "solid ZnGa₂O₄ from the Materials Project", "solid Bi₂O₃ from the Materials Project"]}, "unpaired_electrons": {"+2": 0, "+1": 1, "0": 0}, "capture_of_a_carrier": {"charge_before": 0, "captures": "hole", "zero_phonon_line_eV": 1.58, "relaxation_energy_eV": null, "mean_phonon_energy_meV": null, "huang_rhys_factor": null, "classical_barrier_to_nonradiative_capture_eV": null, "emission_peak_if_radiative_eV": null, "emission_width_at_300_K_eV": null}}, "structure": {"cell": {"a": 3.311, "c": 25.764}, "sites": [["Zn", "3a", 0, 0, 0], ["In", "3a", 0, 0, 0.2157], ["Ga", "3a", 0, 0, 0.4316], ["O", "3a", 0, 0, 0.0977], ["O", "3a", 0, 0, 0.3553], ["O", "3a", 0, 0, 0.5074], ["O", "3a", 0, 0, 0.9235]], "relaxed_in": "r²SCAN", "starting_structure": "a calculated one from the Materials Project"}, "ground_state": {"method": "r²SCAN", "program": "our DFT code", "energy_above_hull_meV_per_atom": 22, "magnetic_order": "none"}, "notes_on_the_results": {"notes": ["Aligned by the mean electrostatic potential, HSE06's valence-band top lies 0.96 eV below r²SCAN's, and its conduction-band bottom 0.29 eV above r²SCAN's, whose gap is 1.76 eV with the supercell's settings. Unless it is said below, a deep level stays put while those edges move, so its depth changes by that edge's shift.", "The formation energies and levels are from single points in our DFT code with r²SCAN, at the same k-point, on the structures that VASP relaxed: the perfect cell's and the defect's at charges of +2, +1 and 0. The elements' energies are our DFT code's too, as the chemical potentials are. The structures, the spins, the orbitals that decide which states count, the changes in the larger supercell and the relaxation that follows a capture are VASP's. So are r²SCAN's own gap and band edges above, and the energy by which the perfect crystal traps a carrier, which therefore compares only roughly with the energies here.", "With r²SCAN, VASP also relaxed the states that are stable or nearly so in a larger supercell, of 175 atoms whose images lie 12.8 Å apart, and corrected them likewise. That changed their energies by −0.07 eV at +2, −0.13 eV at +1 and −0.19 eV at 0. The results include those changes, while the structures, the relaxation that follows a capture and any other state's energy are the first cell's. Counting from the valence-band top, the first cell alone gave (+2/+1) at 1.20 eV; (+1/0) at 1.63 eV. A still larger cell might move the formation energy by up to as much again, either way.", "At a charge of +2, it has 5 O at 2.05 Å, where Ga had 5 O at 1.91 to 1.97 Å. At a charge of +1, with one unpaired electron and 85% of the atoms' spin on five O and one Bi, it has 5 O at 2.12 to 2.18 Å, where Ga had 5 O at 1.91 to 1.97 Å. At a charge of 0, it has 5 O at 2.19 to 2.29 Å, where Ga had 5 O at 1.91 to 1.97 Å.", "These energies put the crystal 22 meV per atom above its competing phases of other formulas, which is within the functional's error, so it is taken as level with them, which narrows the chemical potentials' range or fixes them.", "At a charge of 0 the defect can capture a hole from the valence-band top, which frees 1.58 eV. The energy that the atoms then give to phonons is uncertain, since before they move the captured carrier may lie partly in a band, so it isn't given, and nor is what follows from it. Any error in HSE06's gap passes into these energies. The hole is taken from its band's edge, though by this method it first traps itself in this crystal, by perhaps 0.25 eV, which would lower the zero-phonon line by as much.", "Spin–orbit coupling is left out, and could move a level in the 6p shell of Bi by half an eV or more, though hardly one in its 6s shell. No run was made at a negative charge, since the search stops where PBEsol shows no level of the defect's own for more electrons, so such a state isn't ruled out.", "O₂ is taken as no richer than at 1000 K and 1 bar, and all else is at 0 K. With the Fermi level less than 0.56 eV above the valence-band top its energy is below zero, so it would form until it had pushed the Fermi level back.", "Only the nearest neighbours are listed, so longer bonds may be left out. HSE06 often makes so wide a gap too narrow, by a few tenths of an eV or, in the widest, by over 2 eV, so levels may lie further from one edge or both than is given, and one just inside the true gap may be missed. The edges' error also passes into the formation energies of charged states, and of those with a shallow or localised carrier.", "The functionals r²SCAN, HSE06 and DD-RSH-CAM agree that this defect can turn positive (a donor level), and that it is stable at a charge of +2, +1 and 0. A level counts here however deep it is, and needn't dope the crystal. Further charges may be stable in each. Of the levels that can be compared, (+2/+1) differs most: r²SCAN, HSE06 and DD-RSH-CAM put it 38%, 34% and 47% of the way up their gaps, and differ by 13% of the gap. These results aren't independent: each hybrid starts from r²SCAN's structures and spins and tries no other charge, and r²SCAN takes HSE06's band edges. The programs differ too, since r²SCAN's energies are our DFT code's and a hybrid's are VASP's, which can account for part of any disagreement. In r²SCAN, the two programs put this defect's levels up to 0.13 eV apart, or 4.5% of the gap."]}, "run_times": {"this_property": ["Our DFT code, r²SCAN single point, 5 runs: from 4 s (7 atoms, 121 k-points) to 1.8 min (63 atoms, 1 k-point, spin-polarised, charged cell) on 4 vCPUs, summing to 2.7 min.", "Our DFT code, HSE06 single point with band energies (7 atoms, 121 k-points, bands at 3 k-points): 31 s on 16 vCPUs (AMD EPYC).", "Our DFT code, r²SCAN single point with band energies (7 atoms, 432 k-points, bands at 4 k-points): 5 s on 4 vCPUs (AMD EPYC).", "Our DFT code, r²SCAN DFPT Γ-point phonons, permittivity and Born charges with their ground state (7 atoms, 256 k-points, further k-points of its own for the field's response): 15 s on 16 vCPUs (AMD EPYC).", "pydefect, finite-size charge corrections, 12 runs: 2 to 3 s each on 4 vCPUs (AMD EPYC), summing to 30 s.", "Its runs, timed or not, include those on the perfect crystal, and any on an element, but not those behind its hull of competing phases."]}}